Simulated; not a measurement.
{"formula": "NaAg3Cl4", "space_group": "I-42m", "property": "spin–orbit splittings at the band edges", "method": {"name": "r²SCAN with spin–orbit coupling", "program": "dft", "known_error": "In our tests on 11 semiconductors with no atom heavier than tellurium, r²SCAN's split-off energies were typically 5% under the measured ones (in Carrier and Wei, arXiv:cond-mat/0403409), while its gaps are usually too narrow, and its spin splittings have had only one test against measurement (Sakano et al., arXiv:1205.3005)."}, "notes": ["The bands, and so the gap, were made self-consistent with spin–orbit coupling, with no atom moved.", "Coordinates of k are in the reciprocal axes of the conventional cell.", "The remaining notes are on the crystal's structure and ground state.", "r²SCAN+rVV10 puts Cu's and Ag's filled d levels too high, so such a compound's gap is typically 1 to 2 eV too narrow, and can close."], "caution": "The crystal's structure or ground state is in some doubt; see the notes after the results.", "values": {"r²SCAN_gap_without_the_coupling_eV": 1.88, "r²SCAN_gap_with_the_coupling_eV": 1.86, "valence_top_at": "zone-boundary point k = (0, 0, 1)", "conduction_bottom_at": "Γ", "valence_spin_splitting_meV": 0, "valence_spin_splitting_coefficient_α_eV_Å": "under 0.05", "conduction_spin_splitting_meV": 0, "conduction_spin_splitting_coefficient_α_eV_Å": "under 0.05"}, "structure": {"cell": {"a": 6.923, "c": 7.495}, "sites": [["Na", "2a", 0, 0, 0], ["Ag", "2b", 0, 0, 0.5], ["Ag", "4d", 0, 0.5, 0.25], ["Cl", "8i", 0.2449, 0.2449, 0.3676]], "relaxed_in": "r²SCAN+rVV10", "starting_structure": "a calculated one from the Alexandria database"}, "ground_state": {"method": "r²SCAN+rVV10", "program": "dft", "energy_above_hull_meV_per_atom": 72, "magnetic_order": "none"}, "notes_on_the_results": {"notes": ["Without the coupling, neither edge is a threefold level that lies clear of the other bands, so no split-off energy is given.", "Spins at the valence edge: the band's two branches lie within 1 meV of each other. Near the zone-boundary point k = (0, 0, 1) they have no splitting that is linear in k, or one with a coefficient under 0.05 eV Å. The fit gives about 0.039, which is too small to be resolved here.", "Spins at the conduction edge: the band's two branches lie within 1 meV of each other. Near Γ they have no splitting that is linear in k, or one with a coefficient under 0.05 eV Å. The fit gives about 0.038, which is too small to be resolved here.", "The remaining notes are on the crystal's structure and ground state.", "The crystal's relaxation moved far from the starting structure."]}, "run_times": {"this_property": ["r²SCAN single point, 2 runs (8 atoms): 4 s (75 k-points) and 6 s (6×6×6 k-mesh) on 4 vCPUs (AMD EPYC).", "r²SCAN single point with band energies, 2 runs (8 atoms, 75 k-points): 5 s (bands at 12 k-points) and 7 s (bands at 59 k-points) on 4 vCPUs (AMD EPYC).", "r²SCAN+SOC single point with band energies (8 atoms, 75 k-points, with a search for the band edges over many further k-points): 36 s on 16 vCPUs (Intel Xeon).", "Together these used 11 vCPU-minutes."]}}